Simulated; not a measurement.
{"formula": "CaSeO3", "space_group": "P2_1", "property": "band gap", "method": {"name": "HSE06, without phonons or spin–orbit coupling, but for the values that name the coupling", "program": "dft", "known_error": "In our tests on crystals other than halides to which it gave 4 to 6 eV, HSE06 missed 14 measured band gaps by 0.4 eV on average, nearly always too narrow, and 28 edges of absorption by as much, either way."}, "notes": ["Coordinates of k are in the reciprocal axes of the conventional cell."], "caution": "The crystal's structure or ground state is in some doubt; see the notes after the results.", "structure": {"cell": {"a": 8.577, "b": 5.586, "c": 11.194, "beta": 110.32}, "sites": [["Ca", "2a", 0.0029, 0, 0.1363], ["Ca", "2a", 0.0215, 0.051, 0.614], ["Ca", "2a", 0.2971, 0.0109, 0.9523], ["Se", "2a", 0.2277, 0.5137, 0.1637], ["Se", "2a", 0.2843, 0.0666, 0.4697], ["Se", "2a", 0.3206, 0.5651, 0.7674], ["O", "2a", 0.0564, 0.5747, 0.2012], ["O", "2a", 0.1604, 0.2817, 0.0579], ["O", "2a", 0.1643, 0.7565, 0.7657], ["O", "2a", 0.1661, 0.8385, 0.4928], ["O", "2a", 0.1779, 0.2916, 0.5104], ["O", "2a", 0.1987, 0.7396, 0.0552], ["O", "2a", 0.2285, 0.0867, 0.3106], ["O", "2a", 0.2318, 0.3095, 0.7995], ["O", "2a", 0.4565, 0.653, 0.9119]], "relaxed_in": "r²SCAN", "starting_structure": "a calculated one from the Alexandria database"}, "values": {"band_gap_eV": 5.53, "gap_type": "indirect", "valence_top_at": "Γ", "conduction_bottom_at": "zone-boundary point k = (0.5, 0.5, −0.5)", "least_direct_gap_eV": 5.67, "least_direct_gap_at": "Γ", "band_gap_with_spin_orbit_eV": 5.52}, "ground_state": {"method": "r²SCAN", "program": "dft", "energy_above_hull_meV_per_atom": 14, "band_gap_eV": 4.53, "magnetic_order": "none"}, "notes_on_the_results": {"notes": ["The gap with spin–orbit coupling is HSE06's, less the 0.01 eV that the coupling takes from the gap in r²SCAN on this structure.", "The remaining notes are on the crystal's structure and ground state.", "The crystal lies 14 meV per atom above another structure of this formula, one from the Materials Project in space group P2_1/c."]}, "run_times": {"this_property": ["HSE06 single point with band energies (30 atoms, 12 k-points, bands at 7 k-points): 57 s on 16 vCPUs (AMD EPYC).", "r²SCAN+SOC single point with band energies (30 atoms, 24 k-points, with a search for the band edges over many further k-points): 3.1 min on 16 vCPUs (AMD EPYC).", "Together these used 64 vCPU-minutes.", "Of these, the runs added for a study of the band edges with spin–orbit coupling (methods run: r²SCAN+SOC) used 49 vCPU-minutes.", "A calculation may also rest on runs that weren't added for it."]}}